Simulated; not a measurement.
{"formula": "Ag5(PO4)Te", "space_group": "P4/nmm", "property": "band gap", "method": {"name": "HSE06, without phonons or spin–orbit coupling, but for the values that name the coupling", "program": "dft", "known_error": "In our tests on 80 compounds of Cu or Ag, HSE06 missed the measured gap by 0.35 eV on average, and was usually too narrow."}, "notes": ["The change that spin–orbit coupling makes to the gap is from HSE06 made self-consistent with it."], "values": {"band_gap_eV": 1.38, "gap_type": "indirect", "valence_top_at": "M", "conduction_bottom_at": "Γ", "least_direct_gap_eV": 1.75, "least_direct_gap_at": "Γ", "band_gap_with_spin_orbit_eV": 1.37, "least_direct_gap_with_spin_orbit_eV": 1.61}, "structure": {"origin_choice": 2, "cell": {"a": 6.986, "c": 7.387}, "sites": [["Ag", "2c", 0.25, 0.25, 0.0347], ["Ag", "8j", 0.0283, 0.0283, 0.2982], ["P", "2a", 0.75, 0.25, 0], ["O", "8i", 0.25, 0.5673, 0.8807], ["Te", "2c", 0.25, 0.25, 0.5112]], "relaxed_in": "r²SCAN", "starting_structure": "a calculated one from the Materials Project"}, "ground_state": {"method": "r²SCAN", "program": "dft", "energy_above_hull_meV_per_atom": 0, "band_gap_eV": 0.73, "band_gap_with_spin_orbit_eV": 0.72, "magnetic_order": "none"}, "run_times": {"this_property": ["HSE06 single point with band energies, 2 runs (22 atoms, bands at 1 k-point): 36 s (3×3×3 k-mesh) and 75 s (54 k-points) on 16 vCPUs.", "HSE06+SOC single point with band energies (22 atoms, 3×3×3 k-mesh, bands at 1 k-point): 6.2 min on 16 vCPUs (AMD EPYC).", "Together these used 2.2 vCPU-hours."]}}